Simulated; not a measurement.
{"formula": "TbCrO4", "space_group": "I4_1/a", "property": "altermagnetism and spin splitting", "method": {"name": "r²SCAN+U (U = 1 eV on Cr)", "program": "our DFT code", "known_error": "Its classing of a given order agreed with a second analysis for all 137 antiferromagnets in our tests, so it is as sure as the calculated order and structure."}, "notes": ["These values belong to the calculated collinear order, which may well not be the real one, and another order would have others.", "In the calculated order, spins are opposed in all of the Cr–Cr pairs at 3.77 Å and in none at 5.01 Å. The real crystal's pattern can be another.", "The class leaves out the moments of the 4f electrons that are held in the core, and so holds only while those have no order of their own.", "The remaining notes are on the crystal's structure and ground state.", "A real form can lie above another if it is made at high pressure or temperature. DFT can also misrank two forms, as r²SCAN puts rutile above anatase, and hcp Co above bcc.", "Tb is calculated as trivalent, with its 4f electrons held in the core, so their moment and levels are left out. Its PAW file is pslibrary's, regenerated with an added f projector that was set by agreement with VASP.", "Tb's filled 4f level can really lie above the anions' bands, and narrow the gap greatly.", "r²SCAN+U can choose the wrong magnetic order, or give one to a crystal that really has none."], "caution": "The crystal's structure or ground state is in some doubt; see the notes after the results.", "values": {"is_altermagnet_without_4f_moments": false, "largest_spin_moment_within_a_sphere_without_4f_moments_μB": 0.8}, "structure": {"origin_choice": 2, "cell": {"a": 5.014, "c": 11.286}, "sites": [["Tb", "4a", 0, 0.25, 0.125], ["Cr", "4b", 0, 0.25, 0.625], ["O", "16f", 0.1412, 0.0065, 0.2977]], "relaxed_in": "r²SCAN+U (U = 1 eV on Cr)", "starting_structure": "a calculated one from the Materials Project"}, "ground_state": {"method": "r²SCAN+U", "program": "our DFT code", "energy_above_hull_meV_per_atom": 10, "magnetic_order_without_4f_moments": "antiferromagnetic", "kind_of_order_is_decided_in_this_method": false}, "notes_on_the_results": {"notes": ["It isn't an altermagnet, since an inversion takes one spin's atoms to the other's, which makes the two spins' bands the same at every k-point. None of the orders that were searched is one.", "The remaining notes are on the crystal's structure and ground state.", "The crystal lies 10 meV per atom above another structure of this formula, a measured one (COD 1008092) in space group I4_1/amd.", "The magnetic order is undecided, since the lowest states are too close to rank with confidence.", "The gap depends on the order: in r²SCAN+U and on the same k-points, another state, with a net moment of 1.0 μB per formula unit, has a gap that is 0.23 eV narrower.", "In our tests on oxides of tetravalent or pentavalent Cr, so narrow a gap in r²SCAN with a U was typically a quarter of HSE06's. So it may be several times too narrow, though the only one that we could set against measurement was too wide."]}}